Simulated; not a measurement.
{"formula": "Tl2HgSnS4", "space_group": "I-42m", "property": "effective masses", "method": {"name": "r²SCAN+rVV10 without spin–orbit coupling or phonons, as the bare bands' conductivity masses, averaged over each edge's carriers at 300 K", "program": "The DFT code and BoltzTraP2 26.3.1", "known_error": "Without spin–orbit coupling, masses in compounds of Tl, Pb, Bi, Po or At can be far off, and in our tests on two lead chalcogenides were about four times the measured ones or more."}, "notes": ["A carrier's mass is the harmonic mean over directions.", "The distance to the next band is the least at one k-point, among the states within 0.1 eV of the edge.", "Spin–orbit coupling on its heavy atoms can change the masses markedly.", "Coordinates of k are in the reciprocal axes of the conventional cell.", "The remaining notes are on the crystal's structure and ground state.", "The gap in r²SCAN+rVV10 is typically 20 to 30% too narrow, by our tests.", "With spin–orbit coupling a gap in r²SCAN+rVV10 is usually too narrow, so it needn't be nearer the real one than the gap without."], "values": {"electron_mass_mₑ": 0.57, "electron_masses_by_direction_mₑ": {"in the ab plane": 0.67, "along c": 0.45}, "electron_density_of_states_mass_mₑ": 0.59, "effective_density_of_conduction_states_at_300_K_per_cm3": 1.1e+19, "conduction_bottom_at": "zone-boundary point k = (1, 0, 0)", "distance_to_the_next_conduction_band_eV": 1.09, "hole_mass_mₑ": 0.63, "hole_masses_by_direction_mₑ": {"in the ab plane": 0.48, "along c": 1.6}, "hole_density_of_states_mass_mₑ": 0.71, "effective_density_of_valence_states_at_300_K_per_cm3": 1.5e+19, "valence_top_at": "zone-boundary point k = (1, 0, 0)", "distance_to_the_next_valence_band_eV": 0.97}, "structure": {"cell": {"a": 7.768, "c": 6.754}, "sites": [["Tl", "4c", 0, 0.5, 0], ["Hg", "2a", 0, 0, 0], ["Sn", "2b", 0, 0, 0.5], ["S", "8i", 0.1694, 0.1694, 0.2716]], "relaxed_in": "r²SCAN+rVV10", "starting_structure": "a calculated one, made by putting other elements into a structure from the Materials Project or the Crystallography Open Database and relaxing it with the learned potential PET-OMat"}, "ground_state": {"method": "r²SCAN+rVV10", "program": "dft", "energy_above_hull_meV_per_atom": 15, "magnetic_order": "none"}, "run_times": {"this_property": ["r²SCAN+rVV10 single point with band energies, 2 runs (8 atoms, 45 k-points): 10 s (bands at 28 k-points) and 12 s (bands at 36 k-points) on 4 vCPUs (Intel Xeon).", "r²SCAN+rVV10 single point with band energies, 4 runs (8 atoms, 45 k-points): from 8 s (bands at 137 k-points) to 16 s (bands at 320 k-points) on 16 vCPUs, summing to 45 s.", "BoltzTraP2, band interpolation and Boltzmann transport (8 atoms, 2 bands, 422 irreducible k-points): 10 s on 4 vCPUs (AMD EPYC).", "Together these used 14 vCPU-minutes."]}}